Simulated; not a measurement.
{"formula": "LaAg2In3", "space_group": "C2/m", "property": "Bader charges", "method": {"name": "r²SCAN, with Bader's analysis of the density", "program": "our DFT code", "known_error": "In our tests on over 100 crystals, our DFT code's and VASP's mean charges of an element differed by 0.01 e in the median, and by about 0.3 e at most, in perchlorates, where our DFT code's match a calculation with all the electrons."}, "notes": ["Sites are numbered by element in the order of the structure's list, and are given only where an element's atoms differ by 0.05 e or more.", "A Bader charge is not an oxidation state: in a salt it's usually smaller, and in an alloy it also counts how the atoms share the space.", "Our own script averages the atoms' charges, and gives any maximum of the density on a bond between two like atoms of a non-metal or metalloid to those atoms.", "Electrons between the atoms, as in an electride, count as an atom's unless the density has a maximum there."], "values": {"mean_charges_e": {"La": 1.46, "Ag": -0.63, "In": -0.06}, "charges_of_unlike_sites_e": {"In1": -0.02, "In2": -0.08, "In3": -0.1}, "mean_basin_volumes_Å3": {"La": 24.3, "Ag": 23.6, "In": 24.8}}, "structure": {"cell": {"a": 17.489, "b": 4.73, "c": 7.537, "beta": 110.71}, "sites": [["La", "4i", 0.1212, 0, 0.1735], ["Ag", "4i", 0.2262, 0, 0.7023], ["Ag", "4i", 0.4912, 0, 0.1771], ["In", "4i", 0.0606, 0, 0.6828], ["In", "4i", 0.3167, 0, 0.094], ["In", "4i", 0.3431, 0, 0.5056]], "relaxed_in": "r²SCAN", "starting_structure": "a calculated one from the Alexandria database"}, "ground_state": {"method": "r²SCAN", "program": "our DFT code", "energy_above_hull_meV_per_atom": 57, "magnetic_order": "none"}, "run_times": {"this_property": ["Our DFT code, r²SCAN single point with Bader charges (12 atoms, 405 k-points): 12 s on 16 vCPUs (AMD EPYC)."]}}